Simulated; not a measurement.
{"formula": "Na3PmAc2Te6", "space_group": "C2/m", "property": "band gap", "method": {"name": "HSE06, without phonons or spin–orbit coupling, but for the values that name the coupling", "program": "our DFT code", "known_error": "In our tests on six semiconductors with 4f electrons in the core, HSE06's gap was narrower than the measured one, mostly an edge of absorption, by 0.35 eV on average and by up to 0.6."}, "notes": ["HSE06's band edges were sought on its k-mesh, at points where the ground state's bands lie at or near their edges, and where its own levels pointed to a narrower gap. So a place that symmetry doesn't fix is usually taken from those bands, and is only rough.", "Real 4f levels can lie within the gap, and absorb light below it.", "Coordinates of k are in the reciprocal axes of the conventional cell.", "The remaining notes are on the crystal's structure and ground state.", "Pm is calculated as trivalent, with its 4f electrons held in the core, so their moment and levels are left out. Its PAW file is pslibrary's, regenerated with an added f projector that was set by agreement with VASP.", "The ground state's values with spin–orbit coupling are our DFT code's without it, plus the changes that VASP finds in r²SCAN, since our DFT code can't add it with our PAW files that hold 4f electrons in the core."], "caution": "The crystal's structure or ground state is in some doubt; see the notes after the results.", "structure": {"cell": {"a": 20.059, "b": 4.662, "c": 9.195, "beta": 101.95}, "sites": [["Na", "2a", 0, 0, 0], ["Na", "4i", 0.3328, 0, 0.6666], ["Pm", "2c", 0, 0, 0.5], ["Ac", "4i", 0.3351, 0, 0.1708], ["Te", "4i", 0.162, 0, 0.5738], ["Te", "4i", 0.1655, 0, 0.0861], ["Te", "4i", 0.4974, 0, 0.7365]], "relaxed_in": "r²SCAN+rVV10", "starting_structure": "a calculated one from the Alexandria database"}, "values": {"band_gap_eV": 2.08, "gap_type": "indirect", "valence_top_at": "near k = (0, 0.06, 0)", "conduction_bottom_at": "zone-boundary point k = (1, 0, 0)", "least_direct_gap_eV": 2.22, "least_direct_gap_at": "near k = (0.42, 0, 0.06)", "band_gap_with_spin_orbit_eV": 1.84, "least_direct_gap_with_spin_orbit_eV": 2.01}, "ground_state": {"method": "r²SCAN+rVV10", "program": "our DFT code", "energy_above_hull_meV_per_atom": 7, "band_gap_eV": 1.76, "band_gap_with_spin_orbit_eV": 1.51, "magnetic_order_without_4f_moments": "none"}, "notes_on_the_results": {"notes": ["The gap with spin–orbit coupling is HSE06's, less the 0.24 eV that the coupling takes from the gap in VASP's r²SCAN on this structure. That is only an estimate, and may be too wide, since VASP's band edges weren't searched for. The least direct gap with it is estimated in the same way. The coupling can't be added in our DFT code, since our PAW files with 4f electrons in the core are only scalar-relativistic.", "The remaining notes are on the crystal's structure and ground state.", "The ground state's band edges weren't searched for again with spin–orbit coupling, so its gap with that may be too wide."]}, "run_times": {"this_property": ["Our DFT code, HSE06 single point with band energies (12 atoms, 25 k-points, bands at 8 k-points): 7.0 min on 32 vCPUs (Intel Xeon)."]}}